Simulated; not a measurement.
{"material": "amorphous Hf₆₈Al₁₇Zr₁₅ oxide", "family": "amorphous high-κ oxides", "design": {"base": "Hf", "second": "Al", "second_percent": 17, "third": "Zr", "third_percent": 15, "fourth": null, "fourth_percent": 0, "nitrogen": 0}, "nominal_atomic_percent": {"Al": 5.83, "Hf": 23.33, "O": 65.69, "Zr": 5.15}, "method": "One cell of this glass, which learned potentials quenched from the melt and DFT then relaxed. One cell's values scatter about the glass's. Springs kept the hot anions from pairing. So fast a quench leaves more disorder than a real glass has, and the composition may really crystallise or unmix. VASP then calculated the cells in r²SCAN+rVV10 at one k-point, without spin. A cell counts as relaxed if no force is over 0.15 eV/Å. A learned potential proposes how the ions follow a strain or a field, and directions in which it slides are pinned. That can leave one cell's modulus a fifth too high. The moduli are Voigt's averages, an upper bound. Neighbours are counted within 1.32 times the cation's usual distance to its three nearest anions, and their means are over the cations. The mean bond length averages each kind of bond's median. The formation energy is from the elements' crystals and molecules, whose runs had their own cutoff and k-meshes, with no correction. The electrons' responses are plain r²SCAN's. The spectrum is of independent electrons on a finer mesh, with the empty bands raised by HSE06's shift. Tauc's line is fitted where α is 30,000 to 200,000 per cm, and no gap is given where it ends well below the cells' lowest transitions. The index is at 633 nm, from ε∞ in a finite field, with that spectrum's dispersion.", "check_against_measurements": {"summary": "Against measurements on dense films and bulk glasses of oxides and oxynitrides, this method's mean error, and its root-mean-square error in a change, were: density 1% low and 5% (45 cases); Young's modulus 18% low and 21% (29 cases); index 1% high and 3% (34 cases); dielectric constant κ 3% low and 37% (76 cases); Tauc gap 13% low and 23% (31 cases, and 1 with no value). Over amorphous materials of all sorts, they were 1% high and 2% for 50 bond lengths, and 1% high and 13% for 53 coordination numbers. No formation energy or thermal conductivity was compared.", "properties": {"density": {"bar": "met", "least_change_taken_as_resolved": "12%"}, "Young's modulus": {"bar": "missed, with an error in a change of 21% (23% among films), against a bar of 11% and 64% for predicting no change", "least_change_taken_as_resolved": "26%"}, "refractive index": {"bar": "missed, with an error in a change of 4.1% among films, against a bar of 3.5% and 19% for predicting no change", "least_change_taken_as_resolved": "7%"}, "dielectric constant κ": {"bar": "missed, with an error in a change of 37% (45% among films), against a bar of 15% and 90% for predicting no change", "least_change_taken_as_resolved": "57%"}, "Tauc gap": {"bar": "missed, with an error in a change of 23%, against a bar of 9% and 39% for predicting no change", "least_change_taken_as_resolved": "26%"}, "mean bond length": {"bar": "missed, with an error in a change of 2.7% among films, against a bar of 2% and 22% for predicting no change", "least_change_taken_as_resolved": "4%"}, "mean coordination number": {"bar": "missed, with an error in a change of 13% (15% among films), against a bar of 10% and 69% for predicting no change", "least_change_taken_as_resolved": "17%"}}}, "atoms_in_the_cell": {"Al": 6, "Hf": 24, "O": 67, "Zr": 5}, "density_g_per_cm3": 8.416, "youngs_modulus_gpa": 188.143, "mean_coordination": 6.314, "mean_bond_length_angstrom": 2.083, "formation_energy_ev_per_atom": -3.657, "static_dielectric_constant": 18.88, "refractive_index": 2.093, "tauc_gap_ev": 5.313, "bulk_modulus_gpa": 164.984, "shear_modulus_gpa": 71.814, "electronic_dielectric_constant": 4.258, "hse06_gap_between_levels_at_gamma_ev": 5.246, "failures": [], "structure_from_the_learned_potential": {"cubic_cell_side_angstrom": 10.577, "positions_angstrom": {"Al": [[4.209, 10.194, 0.76], [7.067, 0.59, 2.4], [6.239, 2.767, 4.932], [0.686, 8.122, 9.81], [3.995, 4.686, 4.966], [1.699, 0.916, 4.764]], "Hf": [[9.067, 8.618, 7.813], [7.28, 7.947, 1.003], [3.993, 1.691, 7.26], [4.349, 7.899, 3.493], [0.369, 5.179, 7.903], [9.914, 6.09, 1.655], [2.497, 4.504, 0.543], [10.303, 3.249, 10.052], [5.348, 5.199, 1.996], [4.088, 1.398, 3.201], [8.517, 4.562, 5.322], [7.589, 5.457, 9.448], [9.337, 0.651, 4.972], [3.105, 9.266, 8.011], [1.097, 8.814, 2.64], [4.108, 7.352, 10.536], [5.882, 10.119, 5.363], [1.286, 1.437, 1.81], [0.281, 0.953, 7.86], [8.385, 3.126, 2.191], [4.014, 4.862, 7.906], [8.884, 8.003, 4.325], [5.748, 2.43, 10.537], [6.207, 6.969, 6.798]], "O": [[2.313, 0.636, 7.896], [2.004, 0.038, 3.293], [9.57, 4.504, 3.33], [1.078, 4.928, 1.967], [4.637, 9.928, 3.719], [4.738, 5.811, 3.777], [9.329, 1.577, 9.228], [10.484, 5.083, 5.809], [3.344, 1.227, 5.216], [7.902, 6.923, 8.063], [2.118, 5.78, 7.22], [9.064, 4.344, 8.385], [7.35, 3.726, 3.908], [7.74, 6.46, 5.355], [3.565, 6.093, 1.483], [6.91, 3.879, 6.388], [9.049, 4.429, 0.656], [0.334, 10.267, 1.183], [0.654, 2.96, 8.096], [7.793, 9.743, 4.703], [4.746, 3.275, 4.075], [9.964, 7.949, 6.059], [8.953, 2.451, 6.005], [6.045, 1.599, 6.361], [6.061, 6.19, 0.222], [6.134, 1.207, 3.911], [6.98, 9.0, 7.105], [0.004, 9.689, 9.081], [3.136, 0.912, 1.311], [4.761, 7.969, 8.399], [8.67, 6.809, 0.084], [4.195, 10.481, 9.575], [8.374, 7.065, 2.577], [0.501, 7.655, 0.953], [7.019, 3.465, 9.402], [10.176, 9.585, 3.794], [7.926, 9.73, 1.741], [10.506, 7.156, 8.534], [7.624, 1.538, 0.86], [4.679, 10.245, 7.075], [4.407, 2.94, 8.822], [2.435, 2.815, 2.929], [2.42, 8.232, 9.63], [5.856, 7.407, 2.307], [8.497, 1.363, 3.255], [2.387, 7.906, 3.967], [5.452, 0.757, 1.526], [6.503, 1.098, 8.938], [9.024, 0.079, 7.077], [2.306, 5.219, 4.642], [2.136, 8.467, 6.555], [5.389, 8.136, 5.25], [10.003, 2.108, 1.195], [6.614, 3.694, 1.46], [4.298, 3.629, 0.934], [4.607, 5.818, 6.226], [5.884, 5.531, 8.293], [8.015, 9.325, 9.684], [3.362, 5.618, 9.65], [5.606, 8.879, 0.165], [0.595, 0.407, 5.961], [0.406, 1.995, 4.039], [1.593, 2.69, 0.161], [3.417, 8.727, 1.513], [0.095, 7.08, 3.576], [3.612, 3.491, 6.421], [0.801, 5.004, 9.9]], "Zr": [[9.119, 0.168, 0.25], [1.353, 6.981, 5.527], [0.978, 4.05, 3.806], [6.054, 9.718, 8.847], [7.644, 2.385, 7.722]]}}, "structure_relaxed_by_dft": {"cubic_cell_side_angstrom": 10.563, "positions_angstrom": {"Al": [[4.208, 10.178, 0.763], [7.054, 0.586, 2.412], [6.226, 2.769, 4.935], [0.687, 8.109, 9.788], [3.98, 4.681, 4.964], [1.715, 0.896, 4.76]], "Hf": [[9.055, 8.606, 7.798], [7.27, 7.926, 0.996], [4.002, 1.684, 7.256], [4.342, 7.891, 3.487], [0.368, 5.162, 7.891], [9.908, 6.086, 1.645], [2.489, 4.495, 0.548], [10.28, 3.25, 10.042], [5.332, 5.193, 2.004], [4.08, 1.402, 3.183], [8.504, 4.557, 5.312], [7.574, 5.447, 9.434], [9.338, 0.647, 4.957], [3.104, 9.254, 8.007], [1.125, 8.8, 2.623], [4.102, 7.337, 10.522], [5.871, 10.108, 5.356], [1.281, 1.436, 1.807], [0.291, 0.949, 7.85], [8.37, 3.129, 2.191], [4.014, 4.858, 7.897], [8.875, 8.001, 4.303], [5.729, 2.43, 10.533], [6.209, 6.956, 6.779]], "O": [[2.316, 0.636, 7.892], [2.03, 0.038, 3.282], [9.549, 4.504, 3.338], [1.064, 4.914, 1.968], [4.653, 9.912, 3.69], [4.703, 5.809, 3.776], [9.319, 1.574, 9.218], [10.46, 5.099, 5.806], [3.362, 1.21, 5.21], [7.897, 6.908, 8.046], [2.116, 5.766, 7.219], [9.045, 4.33, 8.372], [7.333, 3.715, 3.902], [7.735, 6.463, 5.333], [3.543, 6.086, 1.485], [6.894, 3.882, 6.38], [9.027, 4.427, 0.653], [0.335, 10.252, 1.18], [0.657, 2.967, 8.085], [7.784, 9.731, 4.692], [4.738, 3.281, 4.066], [9.94, 7.952, 6.041], [8.949, 2.463, 5.983], [6.042, 1.595, 6.358], [6.055, 6.187, 0.215], [6.125, 1.211, 3.913], [6.977, 8.987, 7.095], [0.008, 9.677, 9.064], [3.139, 0.914, 1.302], [4.762, 7.953, 8.404], [8.667, 6.804, 0.071], [4.185, 10.454, 9.56], [8.356, 7.055, 2.562], [0.508, 7.643, 0.943], [7.011, 3.454, 9.397], [10.182, 9.582, 3.789], [7.91, 9.713, 1.75], [10.487, 7.145, 8.516], [7.614, 1.54, 0.862], [4.675, 10.222, 7.067], [4.405, 2.94, 8.817], [2.428, 2.817, 2.921], [2.42, 8.215, 9.618], [5.837, 7.37, 2.293], [8.488, 1.362, 3.246], [2.389, 7.903, 3.98], [5.451, 0.763, 1.523], [6.485, 1.097, 8.924], [9.013, 0.093, 7.064], [2.293, 5.205, 4.645], [2.106, 8.457, 6.565], [5.377, 8.129, 5.247], [9.988, 2.111, 1.198], [6.606, 3.703, 1.45], [4.288, 3.617, 0.942], [4.599, 5.814, 6.217], [5.88, 5.522, 8.283], [8.007, 9.307, 9.676], [3.367, 5.604, 9.642], [5.591, 8.884, 0.191], [0.606, 0.415, 5.959], [0.412, 1.968, 4.023], [1.582, 2.68, 0.156], [3.391, 8.715, 1.521], [0.094, 7.081, 3.55], [3.614, 3.482, 6.413], [0.799, 5.004, 9.895]], "Zr": [[9.099, 0.171, 0.261], [1.338, 6.976, 5.518], [0.967, 4.039, 3.809], [6.047, 9.701, 8.841], [7.645, 2.386, 7.72]]}}, "run_times": ["melt and quench on the learned potential PET-MAD-S 1.6 (with VASP's single points, to correct its pressure), 6 runs (99 to 102 atoms): 6,342 to 9,926 s each on 4 vCPUs (AMD EPYC).", "r²SCAN+rVV10 relaxation in VASP, 6 runs (99 to 102 atoms): 265 to 490 s each on 16 vCPUs (AMD EPYC, Intel Xeon).", "r²SCAN response to a field in VASP, 4 runs (99 to 102 atoms): 1,349 to 1,772 s each on 16 vCPUs (AMD EPYC).", "r²SCAN+rVV10 force constants in VASP, 4 runs (99 to 102 atoms): 334 to 798 s each on 16 vCPUs (AMD EPYC, Intel Xeon).", "r²SCAN+rVV10 elastic constants in VASP, 6 runs (99 to 102 atoms): 927 to 1,317 s each on 16 vCPUs (AMD EPYC, Intel Xeon).", "HSE06 levels in VASP, 4 runs (99 to 102 atoms): 146 to 324 s each on 16 vCPUs (AMD EPYC, Intel Xeon).", "r²SCAN optical spectrum in VASP, 4 runs (99 to 102 atoms): 545 to 738 s each on 16 vCPUs (AMD EPYC, Intel Xeon)."]}